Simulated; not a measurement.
{"formula": "CaCd2As2", "space_group": "P-3m1", "property": "phonon spectrum", "method": {"name": "harmonic phonons by finite displacements in r²SCAN", "program": "The DFT code for the forces and phonopy 4.13 for the interpolation, with our own scripts for the force constants and sums", "known_error": "In our tests of r²SCAN on insulators without moments, the highest optical frequency at Γ, without any longitudinal shift, was typically 1.3% from the measured one (91 crystals) and the entropy at 298 K 1.2% (62), with nine in ten within about 6 and 4%, but one soft polar mode was 30% too low."}, "notes": ["The force constants are from frozen waves at 4 distinct wavevectors, on a superlattice that is at least 8 Å across.", "The LO–TO splitting is from Born charges and ε∞ found by perturbation theory with r²SCAN.", "The optical frequencies at Γ are without the shift of the longitudinal modes.", "On a superlattice under 10 Å across the displacements may be off by 5% or more, since it has few of the long waves on which they rest.", "The sums over the modes are given whether or not the crystal survives to each temperature, and leave out anharmonicity and thermal expansion.", "An instability between the calculated wavevectors could be missed, as could a weak one to a uniform strain.", "The Debye temperature is that of a Debye spectrum with the same mean frequency, and can lie far from the usual one, which rests on the sound waves.", "The dispersion's lines are in the reciprocal axes of the conventional cell, and run from Γ up to the wave that doubles the primitive cell. A point with * is interpolated, which is least sure for the lowest branches, and can make a real mode imaginary. At ζ = 0 the longitudinal modes have their shift for that direction. On a superlattice under 10 Å across, a low mode with * can be off by half or more, as one was in our test of HfVGe."], "values": {"has_imaginary_modes": false, "highest_frequency_cm-1": 221, "optical_frequencies_at_gamma_cm-1": [65, 65, 97, 126, 126, 128, 162, 166, 166, 168, 168, 188], "highest_longitudinal_frequency_at_gamma_cm-1": 218, "frequencies_at_zone_boundary_cm-1": {"A": [43, 43, 48, 48, 68, 96, 130, 130, 131, 159, 159, 174, 174, 177, 221], "L": [48, 50, 77, 79, 79, 95, 124, 128, 155, 156, 175, 176, 180, 184, 195], "M": [51, 61, 71, 75, 78, 96, 129, 130, 156, 159, 166, 181, 183, 186, 193]}, "dispersion_cm-1": {"(ζ, 0, 0)": {"ζ = 0": [0, 0, 0, 65, 65, 97, 126, 126, 128, 162, 166, 168, 168, 188, 217], "ζ = 1/8*": [24, 25, 45, 66, 70, 93, 125, 126, 132, 162, 164, 171, 173, 183, 215], "ζ = 1/4*": [41, 46, 69, 77, 79, 86, 124, 130, 140, 162, 164, 168, 179, 181, 210], "ζ = 3/8*": [49, 58, 71, 79, 81, 89, 126, 136, 150, 157, 165, 170, 182, 186, 202], "ζ = 1/2": [51, 61, 71, 75, 78, 96, 129, 130, 156, 159, 166, 181, 183, 186, 193]}, "(ζ, ζ, 0)": {"ζ = 0": [0, 0, 0, 65, 65, 97, 126, 126, 128, 162, 166, 168, 168, 188, 217], "ζ = 1/6*": [49, 51, 77, 77, 79, 83, 121, 137, 142, 156, 163, 176, 178, 182, 206], "ζ = 1/4*": [59, 63, 74, 78, 81, 90, 126, 141, 153, 157, 167, 178, 180, 187, 193], "ζ = 1/3*": [65, 65, 70, 78, 78, 98, 123, 154, 154, 162, 162, 179, 179, 187, 188], "ζ = 1/2": [51, 61, 71, 75, 78, 96, 129, 130, 156, 159, 166, 181, 183, 186, 193]}, "(0, 0, ζ)": {"ζ = 0": [0, 0, 0, 65, 65, 97, 126, 126, 162, 164, 166, 166, 168, 168, 218], "ζ = 1/8*": [13, 13, 23, 64, 64, 97, 127, 127, 155, 164, 164, 170, 170, 170, 218], "ζ = 1/4*": [25, 25, 44, 60, 60, 97, 128, 128, 145, 161, 161, 172, 172, 174, 219], "ζ = 3/8*": [35, 35, 54, 54, 61, 96, 130, 130, 135, 159, 159, 174, 174, 176, 221], "ζ = 1/2": [43, 43, 48, 48, 68, 96, 130, 130, 131, 159, 159, 174, 174, 177, 221]}}, "density_of_states": {"bin_width_cm-1": 20, "percent_of_modes": [0, 1, 11, 17, 11, 0, 12, 14, 16, 15, 3, 0]}, "mean_frequency_cm-1": 126, "mean_frequency_by_element_cm-1": {"Ca": 148, "Cd": 95, "As": 145}, "debye_temperature_of_the_mean_frequency_K": 241, "widest_gap_cm-1": 21, "branch_groups": [{"branches": 6, "range_cm-1": [0, 99], "kinetic_energy_percent": {"Cd": 73, "As": 24}}, {"branches": 9, "range_cm-1": [120, 221], "kinetic_energy_percent": {"As": 51, "Ca": 31, "Cd": 18}}], "zero_point_energy_meV_per_atom": 23.4, "vibrational_free_energy_meV_per_atom": {"50 K": 22, "100 K": 17, "200 K": -8, "298 K": -45, "600 K": -201, "1000 K": -467}, "vibrational_entropy_J_per_K_mol_atoms": {"50 K": 5.9, "100 K": 16.1, "200 K": 30.9, "298 K": 40.3, "600 K": 57.4, "1000 K": 70.1}, "isochoric_heat_capacity_J_per_K_mol_atoms": {"50 K": 10.4, "100 K": 18.8, "200 K": 23.1, "298 K": 24.1, "600 K": 24.7, "1000 K": 24.9}, "isochoric_specific_heat_at_298_K_J_per_g_K": 0.29, "mean_on_site_force_constant_N_per_m": {"Ca": 55, "Cd": 73, "As": 103}, "rms_displacement_along_one_axis_at_298_K_Å": {"Ca": 0.11, "Cd": 0.113, "As": 0.097}, "rms_displacement_along_one_axis_at_0_K_Å": {"Ca": 0.056, "Cd": 0.044, "As": 0.043}, "rms_displacement_by_axis_at_298_K_Å": {"Ca": {"c": 0.108, "perpendicular to c": 0.111}, "Cd": {"c": 0.12, "perpendicular to c": 0.109}, "As": {"c": 0.101, "perpendicular to c": 0.096}}}, "structure": {"cell": {"a": 4.408, "c": 7.197}, "sites": [["Ca", "1a", 0, 0, 0], ["Cd", "2d", "1/3", "2/3", 0.3661], ["As", "2d", "1/3", "2/3", 0.7625]], "relaxed_in": "r²SCAN", "starting_structure": "a measured one from the Crystallography Open Database"}, "ground_state": {"method": "r²SCAN", "program": "dft", "energy_above_hull_meV_per_atom": 0, "magnetic_order": "none"}, "notes_on_the_results": {"notes": ["The zone's boundary is listed only where a wave doubles the cell. The softest mode there has 49% of its kinetic energy on Cd, 38% on As and 13% on Ca, and moves the atoms mostly perpendicular to c. Ca moves furthest.", "The remaining notes are on the crystal's structure and ground state.", "At its size, the gap in r²SCAN is typically 20 to 40% too narrow, by our tests, and can be under half the real one."]}, "run_times": {"this_property": ["r²SCAN single point (5 atoms, 576 k-points): 13 s on 4 vCPUs (AMD EPYC).", "r²SCAN single point, 22 runs: from 13 s (5 atoms, 576 k-points) to 29 s (10 atoms, 288 k-points) on 16 vCPUs (AMD EPYC), summing to 8.1 min.", "r²SCAN DFPT permittivity and Born charges with their ground state (5 atoms, 450 k-points, further k-points of its own for the field's response): 26 s on 16 vCPUs (AMD EPYC).", "phonopy, phonon spectrum and thermal properties from given force constants (5 atoms): 3 s on 4 vCPUs (AMD EPYC).", "phonopy, phonon density of states from given force constants (5 atoms): 2 s on 4 vCPUs (AMD EPYC).", "phonopy, phonon dispersion from given force constants (5 atoms): 2 s on 4 vCPUs (AMD EPYC).", "Together these used 2.3 vCPU-hours."]}}